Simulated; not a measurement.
{"formula": "Cs2ThBr6", "space_group": "Fm-3m", "property": "spin–orbit splittings at the band edges", "method": {"name": "r²SCAN with spin–orbit coupling", "program": "dft", "known_error": "In our tests on 11 semiconductors with no atom heavier than tellurium, r²SCAN's split-off energies were typically 5% under the measured ones (in Carrier and Wei, arXiv:cond-mat/0403409), while its gaps are usually too narrow, and its spin splittings have had only one test against measurement (Sakano et al., arXiv:1205.3005)."}, "notes": ["The bands, and so the gap, were made self-consistent with spin–orbit coupling, with no atom moved.", "The crystal has an inversion, which with time reversal keeps every level twofold, so no band's spins are split.", "Coordinates of k are in the reciprocal axes of the conventional cell.", "The remaining notes are on the crystal's structure and ground state.", "The gap of a halide in r²SCAN+rVV10 is typically 25 to 35% too narrow, by our tests.", "With spin–orbit coupling a gap in r²SCAN+rVV10 is usually too narrow, so it needn't be nearer the real one than the gap without."], "values": {"r²SCAN_gap_without_the_coupling_eV": 4.47, "r²SCAN_gap_with_the_coupling_eV": 4.33, "valence_top_at": "Γ", "conduction_bottom_at": "near k = (0.25, 0.08, 0.08)", "valence_split_off_energy_eV": 0.26, "valence_spin_splitting_meV": 0, "valence_spin_splitting_coefficient_α_eV_Å": 0, "conduction_spin_splitting_meV": 0, "conduction_spin_splitting_coefficient_α_eV_Å": 0}, "structure": {"cell": {"a": 11.111}, "sites": [["Cs", "8c", 0.25, 0.25, 0.25], ["Th", "4a", 0, 0, 0], ["Br", "24e", 0.2548, 0, 0]], "relaxed_in": "r²SCAN+rVV10", "starting_structure": "a calculated one from the Open Quantum Materials Database"}, "ground_state": {"method": "r²SCAN+rVV10", "program": "dft", "energy_above_hull_meV_per_atom": 0, "magnetic_order": "none"}, "notes_on_the_results": {"notes": ["Without the coupling, the valence edge at Γ is a threefold level. With it, the edge there is fourfold, counting spins, and the nearest twofold level lies 263 meV lower, which is taken as the split-off energy. Another fourfold level lies between them, 207 meV from the edge. It is taken as part of a second threefold level, which without the coupling lies 302 meV from the edge. Both assignments rest on the levels' degeneracies, and their orbitals weren't examined.", "Without the coupling, the conduction edge isn't a threefold level that lies clear of the other bands, so it gets no split-off energy."]}, "run_times": {"this_property": ["r²SCAN single point, 2 runs (9 atoms): 8 s (3×3×3 k-mesh) and 8 s (5×5×5 k-mesh) on 4 vCPUs (Intel Xeon).", "r²SCAN single point with band energies, 2 runs (9 atoms, 3×3×3 k-mesh): 11 s (bands at 20 k-points) and 12 s (bands at 2 k-points) on 4 vCPUs (Intel Xeon).", "r²SCAN+SOC single point with band energies (9 atoms, 3×3×3 k-mesh, with a search for the band edges over many further k-points): 8 s on 16 vCPUs (Intel Xeon).", "Together these used 4.7 vCPU-minutes."]}}